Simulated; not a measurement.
{"formula": "ScWN3", "space_group": "R3c", "property": "point defect", "of": {"defect": "Mg on Sc's site"}, "method": {"name": "r²SCAN supercell at one k-point, searched from several starting structures in PBEsol, relaxed in VASP, given its energies by single points in our DFT code, corrected for its size, and set against HSE06's band edges", "program": "VASP 6.6.1 for the supercells' structures, with our DFT code for their energies, our DFT code for the band edges and the permittivity, and pydefect 0.10.1 for the correction", "known_error": "Twenty-four acceptors' levels were 0.26 eV from measured ones on average, and mostly too deep; formation energies were 0.5 eV off for Schottky and Frenkel pairs, nearly all in halides, and a like calculation of neutral oxygen vacancies was 0.8 eV off. All those tests but the oxygen vacancies' had VASP's energies for the supercells, and not our DFT code's. The cells weren't relaxed again in our DFT code, which would usually change the energies only slightly."}, "notes": ["Charges from +3 to −1 were calculated, in a supercell of 80 atoms whose images lie 10.6 Å apart. There, at one mean-value k-point, away from Γ, VASP relaxed 16 defect structures with PBEsol, and then, with r²SCAN, the best at each charge that the defect held. A relaxation stops, often at its first step in the second functional, once it is predicted to gain under 4 meV more in the first or 8 meV in the second, and that gain is counted. One that runs out of steps may have up to 50 meV left. The size correction (after Kumagai and Oba) uses a static permittivity of 23 to 90 by axis.", "This Mg has no valence electron left to give once the defect's charge is −1, so at +3 the further holes are on the host's atoms. Only the nearest neighbours are listed, so longer bonds may be left out. HSE06 often makes so wide a gap too narrow, by a few tenths of an eV or, in the widest, by over 2 eV, so levels may lie further from one edge or both than is given, and one just inside the true gap may be missed. The edges' error also passes into the formation energies of charged states, and of those with a shallow or localised carrier.", "The remaining notes are on the crystal's structure and ground state.", "The gap in r²SCAN is typically 20 to 30% too narrow, by our tests.", "With spin–orbit coupling a gap in r²SCAN is usually too narrow, so it needn't be nearer the real one than the gap without."], "caution": "Some of these results are doubtful; see the notes after them.", "structure": {"cell": {"a": 5.318, "c": 14.16}, "sites": [["Sc", "6a", 0, 0, 0], ["W", "6a", 0, 0, 0.2207], ["N", "18b", 0.0545, 0.3402, 0.2782]], "relaxed_in": "r²SCAN", "starting_structure": "a calculated one from the Alexandria database"}, "values": {"host_band_gap_eV": 2.44, "stable_charges": null, "transition_levels": [{"charges": "+3/-1", "above_valence_band_eV": null, "below_conduction_band_eV": null}], "formation_energy_with_fermi_level_at_valence_band_top_eV": {"+3": null, "+2": null, "-1": 2.83}, "formation_energy_with_fermi_level_in_mid_gap_eV": null, "growth_for_these_energies": {"chemical_potentials_from_elements_at_0_K_eV": {"Mg": -2.9, "Sc": -4.36}, "in_equilibrium_with": ["the phases into which the crystal would decompose, in its place", "solid ScN from the Materials Project", "solid W₂N₃ from the Materials Project", "solid MgWN₂ (structure by analogy)"]}}, "ground_state": {"method": "r²SCAN", "program": "our DFT code", "energy_above_hull_meV_per_atom": 49, "magnetic_order": "none"}, "notes_on_the_results": {"notes": ["Aligned by the mean electrostatic potential, HSE06's valence-band top lies 0.42 eV below r²SCAN's, and its conduction-band bottom 0.27 eV above r²SCAN's, whose gap is 1.75 eV with the supercell's settings. These values leave out spin–orbit coupling, which narrows the ground state's gap by 0.11 eV. Unless it is said below, a deep level stays put while those edges move, so its depth changes by that edge's shift.", "The formation energies and levels are from single points in our DFT code with r²SCAN, at the same k-point, on the structures that VASP relaxed: the perfect cell's and the defect's at charges of +3, +2, +1 and −1. The elements' energies are our DFT code's too, as the chemical potentials are. The structures, the spins and the orbitals that decide which states count are VASP's. So are r²SCAN's own gap and band edges above.", "At a charge of −1, it has 6 N at 2.17 to 2.30 Å, where Sc had 6 N at 2.19 to 2.27 Å. At a charge of +3, it has 5 N at 2.00 to 2.39 Å, where Sc had 6 N at 2.19 to 2.27 Å (of which 1 N is now 2.85 Å away), and lies 0.6 Å off the site, and one N atom has moved 1.8 Å off its site, and two N have formed a bond of 1.24 Å.", "By these energies the crystal can't form from N₂ at 1000 K and 1 bar (−1.03 eV for N), so, of the growths that its competing phases allow, the one that needs the least of that gas is taken, whether or not it is the best. These energies put the crystal 48 meV per atom above its competing phases of other formulas, so it is taken as level with them, which narrows the chemical potentials' range or fixes them.", "With the Fermi level at the valence-band top, the formation energy is 2.10 eV at a charge of +1. By these runs that charge is never stable.", "With the Fermi level near enough to the valence-band top its energy is below zero, so it would form until it had pushed the Fermi level back.", "With two or more holes, this defect may have a lower structure than the search found, since the atoms around it can then bond or move in more ways than were tried. So the values that this is likeliest to change aren't given, and the others are for the structures that were found."]}, "run_times": {"this_property": ["Our DFT code, r²SCAN single point (10 atoms, 108 k-points): 9 s on 4 vCPUs (AMD EPYC).", "Our DFT code, HSE06 single point with band energies (10 atoms, 108 k-points, bands at 4 k-points): 41 s on 16 vCPUs (AMD EPYC).", "Our DFT code, r²SCAN single point with band energies (10 atoms, 196 k-points, bands at 4 k-points): 10 s on 4 vCPUs (AMD EPYC).", "Our DFT code, r²SCAN DFPT Γ-point phonons, permittivity and Born charges with their ground state (10 atoms, 5×5×5 k-mesh, further k-points of its own for the field's response): 23 s on 16 vCPUs (AMD EPYC).", "pydefect, finite-size charge corrections, 18 runs: 2 to 3 s each on 4 vCPUs, summing to 38 s.", "Our DFT code, r²SCAN single point, 5 runs (80 atoms, 1 k-point): from 21 s (charged cell) to 56 s (spin-polarised, charged cell) on 4 vCPUs (Intel Xeon), summing to 2.5 min.", "Its runs, timed or not, include those on the perfect crystal, and any on an element, but not those behind its hull of competing phases."]}}